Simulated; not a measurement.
{"material": "ScPd₂Ga on 6H-SiC(000-1)", "family": "contacts to silicon carbide", "design": {"semiconductor": "6H-SiC", "face": "(000-1)", "contact": "ScPd2Ga"}, "name": "ScPd₂Ga on 6H-SiC(000-1)", "semiconductor": "6H-SiC", "semiconductor_face": "(000-1)", "contact": "ScPd2Ga", "contact_structure": "relaxed from COD 1523491", "contact_space_group": "Fm-3m", "spin": "none, so any magnetic order is left out", "terminating_element": null, "segregated_element": null, "method": "Periodic cells of alternating semiconductor and contact, each with two interfaces and its own orientation of the contact, which takes the strain. The learned potential PET-MAD chose each cell's endings and arrangement. Our DFT code then relaxed all but the semiconductor's middle in r²SCAN (PAW, 480 eV). A barrier joins r²SCAN's Fermi level to the bulk's HSE06 band edges through the electrostatic potential in that middle, with spin–orbit coupling in the valence edge. It is the named face's, and the interface energy is the mean of that face's and the opposite one's. The interface energy is against the bulk semiconductor and the strained contact, whose strain energy is the learned potential's, at the chemical potentials given, which are in the middle of any range that is left free, and against the pure element for any added atoms. That with no reservoir has each cell at the potentials that favour it least, of those that the two crystals allow. A relaxation has settled once its forces are under 0.12 eV/Å and the next step promises under 0.03 eV, or once they are under 0.35 eV/Å and two steps have gained under 0.03 eV.", "check_against_measurements": {"summary": "This method failed its comparison with measurements on such contacts. Against 8 published barriers of cleanly laid or reacted contacts on bare 6H-SiC, it was 0.39 eV off (root mean square), and 0.18 eV too high on average. Seven more, on oxygen-covered 3C-SiC, were 0.71 eV too low. Over all 15, the difference between two contacts was 0.51 eV off, which is worse than the 0.41 eV of predicting none, and had the right sign in only 12 of 23 pairs that differ by 0.2 eV or more. Most compounds, and interface energies, are unchecked. The calculated gaps are 0.11 to 0.14 eV under the measured ones in Hara's thesis (Kyoto University). So these values are this method's, and aren't known to be a real contact's.", "properties": {}}, "notes": ["on this polar face the barrier is rough, as the potential's slope in the semiconductor's middle is followed in a straight line to the face", "every interface is clean and at 0 K; the search lets the outer 3 to 4 Å of each crystal mix, which for a reactive metal can take up most or all of the contact, as that may be only 11 Å thick", "the search is short and can miss the lowest arrangement, and the barriers have no image lowering or band bending", "the k-mesh is shifted to leave out the zone's centre, so states at a band's very edge aren't sampled; a negative barrier means that the Fermi level lies in the band, and its size is rough", "VASP supplied the band edges' small steps from the k-mesh to the true extrema, and the spin–orbit shift", "the search could add or remove outer atoms, so the element that meets the contact needn't be the one that usually ends this face"], "electron_barrier_eV": 1.5, "hole_barrier_eV": 1.41, "hse06_band_gap_eV": 2.91, "interface_energy_J_per_m2": 1.4, "interface_energy_with_no_reservoir_J_per_m2": 2.43, "values_are": "means over the cells", "cells_without_a_result": 0, "barrier_standard_error_eV": 0.19, "barrier_standard_error_is": "from the 0.27 eV by which such a contact's cells usually scatter", "chemical_potentials_against_the_elements_eV": {"Si": -0.36, "C": -0.36, "Sc": -1.2, "Pd": -0.6, "Ga": -1.2}, "cells": [{"contact_face": "(111)", "contact_strains_percent": [3.0, 3.0], "area_angstrom2": 73.8, "formula": "C72Ga12Pd33Sc15Si81", "electron_barrier_eV": 1.52, "hole_barrier_eV": 1.39, "interface_energy_J_per_m2": 1.42, "rough_electron_barrier_at_the_opposite_face_eV": 1.37, "k_mesh": [4, 4, 1], "largest_force_eV_per_angstrom": 0.109, "relaxation_settled": true, "thickest_mixed_layer_angstrom": 0.4, "contact_atoms": 60, "contact_atoms_over_3.6_angstrom_from_the_semiconductors": 38, "structure_from_the_learned_potential": {"lattice_angstrom": [[9.23, 0.0, 0.0], [4.615, 7.993, 0.0], [2.936, 0.281, 35.957]], "species": ["Ga", "Ga", "Ga", "Ga", "Pd", "Pd", "Pd", "Sc", "Sc", "Sc", "Sc", "Pd", "Pd", "Pd", "Pd", "Pd", "Si", "Pd", "Si", "Si", "Si", "Si", "Si", "Si", "Si", "Si", "Si", "C", "C", "C", "C", "C", "C", "C", "C", "C", "Si", "Si", "Si", "Si", "Si", "Si", "Si", "Si", "Si", "C", "C", "C", "C", "C", "C", "C", "C", "C", "Si", "Si", "Si", "Si", "Si", "Si", "Si", "Si", "Si", "C", "C", "C", "C", "C", "C", "C", "C", "C", "Si", "Si", "Si", "Si", "Si", "Si", "Si", "Si", "Si", "C", "C", "C", "C", "C", "C", "C", "C", "C", "Si", "Si", "Si", "Si", "Si", "Si", "Si", "Si", "Si", "C", "C", "C", "C", "C", "C", "C", "C", "C", "Si", "Si", "Si", "Si", "Si", "Si", "Si", "Si", "Si", "C", "C", "C", "C", "C", "C", "C", "C", "C", "Si", "Si", "Si", "Si", "Si", "Si", "Si", "Si", "Si", "C", "C", "C", "C", "C", "C", "C", "C", "C", "Si", "Si", "Si", "Si", "Si", "Si", "Si", "Si", "Si", "C", "C", "C", "C", "C", "C", "C", "C", "C", "Si", "Si", "Si", "Si", "Si", "Si", "Si", "Si", "Sc", "Pd", "Pd", "Pd", "Pd", "Sc", "Sc", "Pd", "Pd", "Pd", "Pd", "Ga", "Ga", "Ga", "Ga", "Pd", "Pd", "Pd", "Pd", "Sc", "Sc", "Sc", "Sc", "Pd", "Pd", "Pd", "Pd", "Ga", "Ga", "Ga", "Ga", "Pd", "Pd", "Pd", "Pd", "Sc", "Sc", "Sc", "Sc", "Pd", "Pd", "Pd", "Pd"], "cartesian_positions_angstrom": [[9.748, 7.577, -15.485], [7.577, 3.462, -15.472], [5.158, 7.557, -15.298], [2.64, 3.702, -15.294], [3.121, 1.286, -14.77], [7.462, 0.801, -14.806], [9.7, 5.055, -14.41], [9.642, 2.272, -13.604], [7.334, 6.273, -13.52], [5.326, 2.418, -13.563], [11.947, 6.302, -13.353], [9.512, 7.734, -12.884], [7.574, 3.752, -12.822], [4.943, 4.916, -12.771], [5.248, 7.726, -12.597], [2.522, 3.532, -12.663], [2.77, 0.938, -12.481], [7.44, 0.953, -12.076], [9.252, 7.149, -10.524], [10.809, 4.388, -10.504], [7.676, 4.409, -10.498], [4.628, 4.462, -10.445], [6.126, 7.157, -10.403], [9.21, 1.74, -10.383], [12.332, 7.133, -10.37], [3.064, 1.76, -10.302], [6.139, 1.78, -10.283], [7.695, 6.227, -9.896], [10.775, 6.193, -9.87], [9.24, 3.548, -9.835], [4.62, 6.227, -9.746], [3.104, 3.555, -9.752], [6.148, 3.566, -9.758], [4.616, 0.878, -9.714], [1.513, 0.9, -9.678], [7.688, 0.887, -9.666], [7.691, 6.223, -7.943], [10.769, 6.21, -7.928], [9.235, 3.553, -7.913], [4.616, 6.223, -7.858], [3.083, 3.559, -7.862], [6.151, 3.561, -7.867], [4.616, 0.882, -7.839], [1.527, 0.893, -7.819], [7.69, 0.888, -7.804], [9.226, 5.333, -7.303], [6.162, 5.338, -7.266], [12.302, 5.335, -7.26], [7.688, 7.982, -7.251], [7.697, 2.678, -7.249], [10.767, 2.678, -7.245], [10.766, 7.974, -7.244], [4.618, 2.666, -7.237], [4.612, 7.989, -7.215], [0.001, -0.002, -5.33], [1.537, 2.673, -5.349], [3.074, 5.332, -5.356], [3.078, -0.007, -5.352], [4.617, 2.667, -5.346], [6.161, 5.334, -5.359], [6.151, -0.01, -5.347], [7.696, 2.674, -5.349], [9.23, 5.332, -5.377], [7.688, 0.891, -4.719], [9.231, 3.56, -4.724], [10.766, 6.212, -4.723], [1.542, 0.891, -4.719], [3.077, 3.556, -4.721], [4.617, 6.213, -4.72], [4.615, 0.887, -4.721], [6.155, 3.557, -4.723], [7.696, 6.214, -4.724], [7.692, 0.888, -2.831], [9.23, 3.553, -2.831], [10.768, 6.217, -2.831], [1.538, 0.888, -2.831], [3.077, 3.553, -2.831], [4.615, 6.217, -2.831], [4.615, 0.888, -2.831], [6.153, 3.553, -2.831], [7.692, 6.217, -2.831], [6.153, 1.776, -2.204], [7.692, 4.441, -2.204], [9.23, 7.105, -2.204], [9.23, 1.776, -2.204], [10.768, 4.441, -2.204], [12.307, 7.105, -2.204], [3.077, 1.776, -2.204], [4.615, 4.441, -2.204], [6.153, 7.105, -2.204], [6.153, 1.776, -0.317], [7.692, 4.441, -0.317], [9.23, 7.105, -0.317], [9.23, 1.776, -0.317], [10.768, 4.441, -0.317], [12.307, 7.105, -0.317], [3.077, 1.776, -0.317], [4.615, 4.441, -0.317], [6.153, 7.105, -0.317], [0.0, 0.0, 0.307], [1.538, 2.664, 0.307], [3.077, 5.329, 0.307], [3.077, 0.0, 0.307], [4.615, 2.664, 0.307], [6.153, 5.329, 0.307], [6.153, 0.0, 0.307], [7.692, 2.664, 0.307], [9.23, 5.329, 0.307], [0.0, 0.0, 2.2], [1.538, 2.664, 2.2], [3.077, 5.329, 2.2], [3.077, 0.0, 2.2], [4.615, 2.664, 2.2], [6.153, 5.329, 2.2], [6.153, 0.0, 2.2], [7.692, 2.664, 2.2], [9.23, 5.329, 2.2], [6.153, 1.776, 2.831], [7.692, 4.441, 2.831], [9.23, 7.105, 2.831], [9.23, 1.776, 2.831], [10.768, 4.441, 2.831], [12.307, 7.105, 2.831], [3.077, 1.776, 2.831], [4.615, 4.441, 2.831], [6.153, 7.105, 2.831], [6.154, 1.775, 4.718], [7.694, 4.446, 4.726], [9.224, 7.107, 4.724], [9.238, 1.773, 4.726], [10.76, 4.434, 4.706], [12.306, 7.106, 4.711], [3.076, 1.768, 4.724], [4.617, 4.436, 4.71], [6.156, 7.105, 4.737], [7.697, 0.888, 5.329], [9.23, 3.551, 5.346], [10.765, 6.208, 5.322], [1.551, 0.882, 5.394], [3.07, 3.551, 5.323], [4.608, 6.209, 5.342], [4.61, 0.884, 5.365], [6.158, 3.554, 5.33], [7.694, 6.228, 5.393], [10.76, 6.201, 7.194], [3.063, 3.548, 7.194], [4.602, 6.204, 7.226], [7.699, 0.921, 7.215], [6.189, 3.54, 7.216], [9.193, 3.529, 7.243], [4.619, 0.887, 7.269], [1.555, 0.878, 7.319], [7.695, 6.23, 7.318], [4.61, 2.684, 7.788], [10.785, 7.973, 7.79], [4.608, 7.972, 7.833], [6.137, 5.33, 7.84], [9.24, 5.315, 7.864], [10.764, 2.676, 7.859], [12.285, 5.314, 7.843], [7.686, 2.658, 7.886], [3.111, 0.014, 8.019], [11.125, 7.886, 9.62], [4.714, 3.022, 9.618], [13.491, 7.975, 9.684], [5.977, 5.031, 9.697], [10.692, 2.951, 9.737], [9.444, 5.119, 9.748], [12.087, 5.199, 9.726], [3.227, 0.073, 9.996], [7.657, 2.638, 10.215], [5.277, 1.265, 11.022], [1.256, 0.987, 11.063], [7.646, 5.909, 11.106], [4.47, 6.133, 11.186], [3.176, 3.182, 11.883], [10.502, 6.49, 11.92], [9.497, 3.705, 12.07], [5.97, 3.946, 12.504], [7.97, 0.54, 12.51], [3.482, 0.228, 12.783], [5.766, 1.536, 13.498], [1.17, 1.528, 13.519], [8.076, 5.579, 13.642], [3.565, 5.567, 13.566], [8.044, 2.86, 14.335], [10.315, 7.103, 14.538], [3.571, 2.764, 14.481], [5.783, 6.865, 13.554], [5.814, 4.263, 15.156], [3.244, 0.075, 15.425], [10.433, 4.321, 14.818], [8.286, 0.121, 15.172], [1.145, 1.949, 15.968], [3.413, 5.393, 16.137], [5.842, 1.609, 16.037], [8.124, 5.268, 16.296], [8.069, 2.672, 16.958], [10.406, 6.56, 17.045], [3.529, 2.762, 17.033], [5.784, 6.453, 17.14], [5.871, 3.869, 18.022], [3.488, -0.51, 18.114], [10.321, 4.012, 17.888], [8.117, -0.257, 17.883], [3.453, 5.154, 18.864], [1.271, 1.146, 18.519], [8.09, 5.065, 19.245], [5.785, 1.117, 18.608], [8.269, 2.383, 19.533], [10.413, 6.489, 19.709], [3.549, 2.35, 19.608], [5.717, 6.471, 19.814]]}, "structure_relaxed_in_r2scan": {"lattice_angstrom": [[9.23, 0.0, 0.0], [4.615, 7.993, 0.0], [2.928, 0.302, 35.938]], "species": ["Ga", "Ga", "Ga", "Ga", "Pd", "Pd", "Pd", "Sc", "Sc", "Sc", "Sc", "Pd", "Pd", "Pd", "Pd", "Pd", "Si", "Pd", "Si", "Si", "Si", "Si", "Si", "Si", "Si", "Si", "Si", "C", "C", "C", "C", "C", "C", "C", "C", "C", "Si", "Si", "Si", "Si", "Si", "Si", "Si", "Si", "Si", "C", "C", "C", "C", "C", "C", "C", "C", "C", "Si", "Si", "Si", "Si", "Si", "Si", "Si", "Si", "Si", "C", "C", "C", "C", "C", "C", "C", "C", "C", "Si", "Si", "Si", "Si", "Si", "Si", "Si", "Si", "Si", "C", "C", "C", "C", "C", "C", "C", "C", "C", "Si", "Si", "Si", "Si", "Si", "Si", "Si", "Si", "Si", "C", "C", "C", "C", "C", "C", "C", "C", "C", "Si", "Si", "Si", "Si", "Si", "Si", "Si", "Si", "Si", "C", "C", "C", "C", "C", "C", "C", "C", "C", "Si", "Si", "Si", "Si", "Si", "Si", "Si", "Si", "Si", "C", "C", "C", "C", "C", "C", "C", "C", "C", "Si", "Si", "Si", "Si", "Si", "Si", "Si", "Si", "Si", "C", "C", "C", "C", "C", "C", "C", "C", "C", "Si", "Si", "Si", "Si", "Si", "Si", "Si", "Si", "Sc", "Pd", "Pd", "Pd", "Pd", "Sc", "Sc", "Pd", "Pd", "Pd", "Pd", "Ga", "Ga", "Ga", "Ga", "Pd", "Pd", "Pd", "Pd", "Sc", "Sc", "Sc", "Sc", "Pd", "Pd", "Pd", "Pd", "Ga", "Ga", "Ga", "Ga", "Pd", "Pd", "Pd", "Pd", "Sc", "Sc", "Sc", "Sc", "Pd", "Pd", "Pd", "Pd"], "cartesian_positions_angstrom": [[9.722, 7.573, -15.475], [7.572, 3.43, -15.493], [5.136, 7.557, -15.263], [2.67, 3.703, -15.286], [3.118, 1.311, -14.735], [7.413, 0.784, -14.789], [9.695, 5.06, -14.373], [9.61, 2.283, -13.582], [7.359, 6.331, -13.547], [5.366, 2.428, -13.566], [11.951, 6.32, -13.376], [9.508, 7.757, -12.868], [7.578, 3.794, -12.85], [4.946, 4.924, -12.738], [5.249, 7.732, -12.576], [2.504, 3.56, -12.655], [2.764, 0.974, -12.464], [7.422, 0.961, -12.092], [9.255, 7.142, -10.524], [10.805, 4.386, -10.502], [7.675, 4.409, -10.515], [4.624, 4.448, -10.426], [6.126, 7.153, -10.401], [9.232, 1.743, -10.411], [12.34, 7.121, -10.406], [3.069, 1.754, -10.283], [6.13, 1.78, -10.302], [7.695, 6.224, -9.88], [10.779, 6.193, -9.867], [9.238, 3.547, -9.831], [4.62, 6.216, -9.742], [3.102, 3.55, -9.741], [6.145, 3.559, -9.755], [4.619, 0.878, -9.708], [1.52, 0.898, -9.67], [7.692, 0.885, -9.697], [7.692, 6.221, -7.938], [10.774, 6.205, -7.929], [9.236, 3.552, -7.918], [4.616, 6.215, -7.86], [3.085, 3.554, -7.858], [6.148, 3.557, -7.869], [4.616, 0.881, -7.84], [1.53, 0.893, -7.821], [7.69, 0.887, -7.826], [9.228, 5.331, -7.295], [6.163, 5.335, -7.256], [12.303, 5.33, -7.249], [7.689, 7.981, -7.241], [7.695, 2.672, -7.25], [10.766, 2.677, -7.237], [10.768, 7.974, -7.246], [4.619, 2.662, -7.227], [4.609, 7.988, -7.217], [-0.003, -0.002, -5.336], [1.536, 2.671, -5.349], [3.072, 5.33, -5.353], [3.077, -0.008, -5.351], [4.616, 2.664, -5.343], [6.159, 5.331, -5.357], [6.152, -0.01, -5.352], [7.694, 2.669, -5.354], [9.229, 5.33, -5.376], [7.687, 0.89, -4.718], [9.229, 3.558, -4.722], [10.764, 6.214, -4.722], [1.539, 0.889, -4.718], [3.077, 3.554, -4.716], [4.615, 6.214, -4.718], [4.616, 0.885, -4.719], [6.156, 3.554, -4.719], [7.695, 6.214, -4.722], [7.692, 0.888, -2.831], [9.23, 3.553, -2.831], [10.768, 6.217, -2.831], [1.538, 0.888, -2.831], [3.077, 3.553, -2.831], [4.615, 6.217, -2.831], [4.615, 0.888, -2.831], [6.153, 3.553, -2.831], [7.692, 6.217, -2.831], [6.153, 1.776, -2.204], [7.692, 4.441, -2.204], [9.23, 7.105, -2.204], [9.23, 1.776, -2.204], [10.768, 4.441, -2.204], [12.307, 7.105, -2.204], [3.077, 1.776, -2.204], [4.615, 4.441, -2.204], [6.153, 7.105, -2.204], [6.153, 1.776, -0.317], [7.692, 4.441, -0.317], [9.23, 7.105, -0.317], [9.23, 1.776, -0.317], [10.768, 4.441, -0.317], [12.307, 7.105, -0.317], [3.077, 1.776, -0.317], [4.615, 4.441, -0.317], [6.153, 7.105, -0.317], [0.0, 0.0, 0.307], [1.538, 2.664, 0.307], [3.077, 5.329, 0.307], [3.077, 0.0, 0.307], [4.615, 2.664, 0.307], [6.153, 5.329, 0.307], [6.153, 0.0, 0.307], [7.692, 2.664, 0.307], [9.23, 5.329, 0.307], [0.0, 0.0, 2.2], [1.538, 2.664, 2.2], [3.077, 5.329, 2.2], [3.077, 0.0, 2.2], [4.615, 2.664, 2.2], [6.153, 5.329, 2.2], [6.153, 0.0, 2.2], [7.692, 2.664, 2.2], [9.23, 5.329, 2.2], [6.153, 1.776, 2.831], [7.692, 4.441, 2.831], [9.23, 7.105, 2.831], [9.23, 1.776, 2.831], [10.768, 4.441, 2.831], [12.307, 7.105, 2.831], [3.077, 1.776, 2.831], [4.615, 4.441, 2.831], [6.153, 7.105, 2.831], [6.156, 1.776, 4.719], [7.696, 4.448, 4.724], [9.226, 7.108, 4.726], [9.24, 1.776, 4.725], [10.766, 4.437, 4.708], [12.308, 7.107, 4.712], [3.077, 1.769, 4.726], [4.619, 4.44, 4.711], [6.157, 7.106, 4.738], [7.7, 0.89, 5.326], [9.232, 3.554, 5.338], [10.768, 6.212, 5.324], [1.55, 0.884, 5.393], [3.075, 3.552, 5.324], [4.609, 6.212, 5.341], [4.612, 0.886, 5.366], [6.159, 3.556, 5.326], [7.696, 6.228, 5.39], [10.767, 6.212, 7.194], [3.076, 3.547, 7.193], [4.607, 6.208, 7.223], [7.708, 0.924, 7.21], [6.197, 3.546, 7.211], [9.201, 3.535, 7.232], [4.625, 0.89, 7.275], [1.557, 0.882, 7.321], [7.697, 6.236, 7.317], [4.627, 2.687, 7.794], [10.795, 7.984, 7.794], [4.61, 7.972, 7.836], [6.139, 5.333, 7.844], [9.246, 5.319, 7.851], [10.768, 2.686, 7.85], [12.288, 5.312, 7.839], [7.696, 2.664, 7.881], [3.113, 0.018, 8.028], [11.144, 7.975, 9.621], [4.813, 2.994, 9.621], [13.518, 7.974, 9.69], [5.987, 5.052, 9.7], [10.689, 2.986, 9.717], [9.458, 5.132, 9.723], [12.083, 5.169, 9.712], [3.191, 0.058, 10.002], [7.695, 2.654, 10.228], [5.248, 1.244, 11.045], [1.23, 1.072, 11.053], [7.693, 5.857, 11.097], [4.418, 6.1, 11.182], [3.195, 3.159, 11.865], [10.515, 6.5, 11.901], [9.487, 3.707, 12.112], [6.008, 3.966, 12.514], [7.994, 0.519, 12.504], [3.438, 0.211, 12.772], [5.749, 1.514, 13.499], [1.169, 1.492, 13.52], [8.053, 5.584, 13.643], [3.527, 5.531, 13.552], [8.03, 2.829, 14.284], [10.251, 7.049, 14.557], [3.515, 2.747, 14.494], [5.74, 6.827, 13.55], [5.792, 4.263, 15.129], [3.234, 0.079, 15.431], [10.389, 4.271, 14.818], [8.24, 0.103, 15.134], [1.106, 1.858, 15.966], [3.385, 5.344, 16.124], [5.829, 1.654, 16.019], [8.111, 5.346, 16.286], [8.075, 2.712, 16.927], [10.388, 6.53, 17.062], [3.517, 2.72, 17.049], [5.786, 6.488, 17.131], [5.874, 3.889, 17.997], [3.485, -0.427, 18.137], [10.363, 3.953, 17.867], [8.13, -0.282, 17.845], [3.465, 5.164, 18.864], [1.223, 1.156, 18.545], [8.099, 5.092, 19.21], [5.789, 1.103, 18.609], [8.199, 2.419, 19.517], [10.426, 6.48, 19.685], [3.517, 2.409, 19.606], [5.733, 6.463, 19.788]]}}, {"contact_face": "(111)", "contact_strains_percent": [4.9, 4.9], "area_angstrom2": 57.4, "formula": "C56Ga9Pd23Sc12Si63", "electron_barrier_eV": 1.48, "hole_barrier_eV": 1.43, "interface_energy_J_per_m2": 1.38, "rough_electron_barrier_at_the_opposite_face_eV": 1.34, "k_mesh": [4, 4, 1], "largest_force_eV_per_angstrom": 0.084, "relaxation_settled": true, "thickest_mixed_layer_angstrom": 0.0, "contact_atoms": 44, "contact_atoms_over_3.6_angstrom_from_the_semiconductors": 27, "structure_from_the_learned_potential": {"lattice_angstrom": [[6.153, 5.329, 0.0], [-7.692, 2.664, 0.0], [2.22, -0.749, 35.273]], "species": ["Ga", "Ga", "Ga", "Pd", "Pd", "Sc", "Sc", "Sc", "Pd", "Pd", "Pd", "Pd", "Si", "Si", "Si", "Si", "Si", "Si", "Si", "Si", "C", "C", "C", "C", "C", "C", "C", "Si", "Si", "Si", "Si", "Si", "Si", "Si", "C", "C", "C", "C", "C", "C", "C", "Si", "Si", "Si", "Si", "Si", "Si", "Si", "C", "C", "C", "C", "C", "C", "C", "Si", "Si", "Si", "Si", "Si", "Si", "Si", "C", "C", "C", "C", "C", "C", "C", "Si", "Si", "Si", "Si", "Si", "Si", "Si", "C", "C", "C", "C", "C", "C", "C", "Si", "Si", "Si", "Si", "Si", "Si", "Si", "C", "C", "C", "C", "C", "C", "C", "Si", "Si", "Si", "Si", "Si", "Si", "Si", "C", "C", "C", "C", "C", "C", "C", "Si", "Si", "Si", "Si", "Si", "Si", "Si", "C", "C", "C", "C", "C", "C", "C", "Si", "Si", "Si", "Si", "Si", "Si", "Sc", "Pd", "Pd", "Sc", "Pd", "Sc", "Pd", "Pd", "Ga", "Ga", "Ga", "Pd", "Pd", "Pd", "Sc", "Sc", "Sc", "Pd", "Pd", "Pd", "Ga", "Ga", "Ga", "Pd", "Pd", "Pd", "Sc", "Sc", "Sc", "Pd", "Pd", "Pd"], "cartesian_positions_angstrom": [[-0.444, 1.124, -15.274], [1.348, 5.616, -15.158], [-3.243, 5.062, -15.051], [3.74, 4.95, -14.426], [-6.083, 3.428, -13.857], [0.934, 3.437, -13.095], [-3.468, 2.519, -13.488], [-1.924, 6.953, -12.694], [-1.553, 4.398, -13.105], [-4.306, 5.216, -12.743], [-0.988, 1.604, -12.731], [0.632, 6.257, -12.788], [3.057, 5.212, -12.184], [-1.543, 4.419, -10.621], [-4.605, 4.482, -10.469], [-0.04, 1.742, -10.458], [0.066, 7.081, -10.462], [-3.053, 1.701, -10.352], [1.612, 4.48, -10.307], [4.487, 4.496, -10.253], [-3.065, 3.54, -9.864], [-1.569, 6.226, -9.918], [0.011, 3.562, -9.88], [-6.146, 3.548, -9.852], [1.537, 6.229, -9.662], [3.059, 3.517, -9.614], [-1.526, 0.913, -9.628], [-3.068, 3.556, -7.925], [-6.152, 3.553, -7.923], [-0.003, 3.557, -7.925], [-1.544, 6.217, -7.934], [1.541, 6.229, -7.814], [3.066, 3.54, -7.785], [-1.531, 0.897, -7.793], [-0.015, 5.328, -7.276], [-1.536, 2.688, -7.255], [-3.06, 5.321, -7.26], [-4.61, 2.69, -7.261], [-1.52, 7.979, -7.262], [1.51, 2.653, -7.249], [3.076, 5.331, -7.197], [-4.611, 2.678, -5.358], [-3.066, 5.323, -5.356], [-1.536, 2.676, -5.354], [-0.007, 5.328, -5.363], [0.012, -0.008, -5.358], [1.525, 2.659, -5.353], [3.076, 5.33, -5.323], [-6.152, 3.551, -4.719], [3.076, 3.543, -4.723], [-3.074, 3.553, -4.718], [-1.538, 6.215, -4.72], [-1.528, 0.892, -4.723], [-0.001, 3.558, -4.718], [1.531, 6.224, -4.724], [-6.153, 3.553, -2.831], [3.077, 3.553, -2.831], [-3.077, 3.553, -2.831], [-1.538, 6.217, -2.831], [-1.538, 0.888, -2.831], [0.0, 3.553, -2.831], [1.538, 6.217, -2.831], [0.0, 1.776, -2.204], [1.538, 4.441, -2.204], [-4.615, 4.441, -2.204], [4.615, 4.441, -2.204], [-3.077, 1.776, -2.204], [-1.538, 4.441, -2.204], [0.0, 7.105, -2.204], [0.0, 1.776, -0.317], [1.538, 4.441, -0.317], [-4.615, 4.441, -0.317], [4.615, 4.441, -0.317], [-3.077, 1.776, -0.317], [-1.538, 4.441, -0.317], [0.0, 7.105, -0.317], [-4.615, 2.664, 0.307], [-3.077, 5.329, 0.307], [-1.538, 2.664, 0.307], [0.0, 5.329, 0.307], [0.0, 0.0, 0.307], [1.538, 2.664, 0.307], [3.077, 5.329, 0.307], [-4.615, 2.664, 2.2], [-3.077, 5.329, 2.2], [-1.538, 2.664, 2.2], [0.0, 5.329, 2.2], [0.0, 0.0, 2.2], [1.538, 2.664, 2.2], [3.077, 5.329, 2.2], [0.0, 1.776, 2.831], [1.538, 4.441, 2.831], [-4.615, 4.441, 2.831], [4.615, 4.441, 2.831], [-3.077, 1.776, 2.831], [-1.538, 4.441, 2.831], [0.0, 7.105, 2.831], [-0.014, 1.773, 4.727], [1.528, 4.437, 4.731], [-4.604, 4.445, 4.716], [4.606, 4.448, 4.725], [-3.069, 1.772, 4.732], [-1.533, 4.435, 4.71], [0.008, 7.101, 4.702], [-6.15, 3.55, 5.301], [3.069, 3.558, 5.366], [-3.064, 3.551, 5.335], [-1.538, 6.222, 5.302], [-1.544, 0.879, 5.408], [-0.008, 3.543, 5.365], [1.542, 6.217, 5.365], [-6.142, 3.548, 7.156], [-1.542, 6.222, 7.163], [-3.019, 3.54, 7.227], [3.061, 3.55, 7.267], [1.534, 6.222, 7.265], [-0.045, 3.518, 7.281], [-1.543, 0.905, 7.356], [-0.022, 5.33, 7.801], [-3.07, 5.34, 7.796], [-4.595, 2.707, 7.802], [1.518, 2.625, 7.833], [-7.64, 2.648, 7.838], [-1.548, 2.658, 7.98], [3.035, 5.315, 7.968], [-0.377, 5.378, 9.64], [-2.769, 5.228, 9.647], [-4.526, 3.079, 9.657], [1.589, 2.302, 9.686], [-7.207, 2.506, 9.683], [2.84, 5.33, 9.901], [-1.713, 2.64, 10.375], [1.011, 4.136, 11.031], [4.798, 4.58, 10.985], [0.719, 6.918, 11.725], [0.492, 1.317, 11.73], [-4.396, 4.997, 11.813], [-1.308, 4.675, 12.636], [2.89, 5.587, 12.58], [-3.251, 2.83, 13.317], [-1.888, 7.155, 13.285], [1.103, 3.614, 13.508], [-1.034, 1.78, 14.016], [0.722, 6.187, 14.442], [-3.649, 5.354, 14.418], [-1.218, 4.373, 15.251], [-5.886, 3.581, 14.604], [3.335, 5.273, 15.088], [-1.699, 7.194, 15.747], [1.473, 3.343, 16.08], [-3.4, 2.524, 15.898], [-0.573, 1.575, 16.571], [1.113, 5.821, 17.078], [-3.843, 4.854, 16.973], [-1.286, 3.663, 17.828], [-5.819, 3.15, 17.379], [3.559, 4.663, 17.652], [-1.511, 6.476, 18.241], [1.386, 3.111, 18.86], [-3.258, 2.206, 18.786], [-0.624, 1.068, 19.086], [1.112, 5.743, 19.943], [-3.566, 4.936, 19.574]]}, "structure_relaxed_in_r2scan": {"lattice_angstrom": [[6.153, 5.329, 0.0], [-7.692, 2.664, 0.0], [1.993, -0.741, 35.258]], "species": ["Ga", "Ga", "Ga", "Pd", "Pd", "Sc", "Sc", "Sc", "Pd", "Pd", "Pd", "Pd", "Si", "Si", "Si", "Si", "Si", "Si", "Si", "Si", "C", "C", "C", "C", "C", "C", "C", "Si", "Si", "Si", "Si", "Si", "Si", "Si", "C", "C", "C", "C", "C", "C", "C", "Si", "Si", "Si", "Si", "Si", "Si", "Si", "C", "C", "C", "C", "C", "C", "C", "Si", "Si", "Si", "Si", "Si", "Si", "Si", "C", "C", "C", "C", "C", "C", "C", "Si", "Si", "Si", "Si", "Si", "Si", "Si", "C", "C", "C", "C", "C", "C", "C", "Si", "Si", "Si", "Si", "Si", "Si", "Si", "C", "C", "C", "C", "C", "C", "C", "Si", "Si", "Si", "Si", "Si", "Si", "Si", "C", "C", "C", "C", "C", "C", "C", "Si", "Si", "Si", "Si", "Si", "Si", "Si", "C", "C", "C", "C", "C", "C", "C", "Si", "Si", "Si", "Si", "Si", "Si", "Sc", "Pd", "Pd", "Sc", "Pd", "Sc", "Pd", "Pd", "Ga", "Ga", "Ga", "Pd", "Pd", "Pd", "Sc", "Sc", "Sc", "Pd", "Pd", "Pd", "Ga", "Ga", "Ga", "Pd", "Pd", "Pd", "Sc", "Sc", "Sc", "Pd", "Pd", "Pd"], "cartesian_positions_angstrom": [[-0.399, 1.164, -15.241], [1.382, 5.619, -15.058], [-3.218, 5.019, -15.072], [3.768, 4.925, -14.413], [-6.036, 3.416, -13.845], [0.956, 3.412, -13.119], [-3.457, 2.518, -13.406], [-1.904, 6.933, -12.63], [-1.542, 4.385, -13.124], [-4.284, 5.222, -12.766], [-0.936, 1.567, -12.717], [0.62, 6.265, -12.732], [3.05, 5.201, -12.182], [-1.543, 4.414, -10.622], [-4.622, 4.484, -10.488], [-0.043, 1.736, -10.454], [0.067, 7.089, -10.454], [-3.072, 1.692, -10.346], [1.6, 4.479, -10.32], [4.476, 4.493, -10.238], [-3.077, 3.536, -9.878], [-1.576, 6.227, -9.916], [0.004, 3.557, -9.872], [-6.151, 3.552, -9.835], [1.53, 6.222, -9.654], [3.046, 3.515, -9.621], [-1.537, 0.91, -9.63], [-3.077, 3.55, -7.93], [-6.154, 3.555, -7.917], [-0.003, 3.556, -7.92], [-1.553, 6.221, -7.932], [1.534, 6.227, -7.814], [3.061, 3.537, -7.793], [-1.537, 0.899, -7.796], [-0.022, 5.328, -7.272], [-1.54, 2.688, -7.253], [-3.067, 5.318, -7.26], [-4.614, 2.685, -7.253], [-1.526, 7.983, -7.257], [1.509, 2.654, -7.24], [3.072, 5.328, -7.197], [-4.615, 2.677, -5.356], [-3.069, 5.323, -5.357], [-1.539, 2.678, -5.354], [-0.012, 5.327, -5.361], [0.008, -0.008, -5.357], [1.522, 2.659, -5.35], [3.074, 5.329, -5.327], [-6.156, 3.551, -4.718], [3.075, 3.544, -4.722], [-3.077, 3.554, -4.717], [-1.541, 6.216, -4.719], [-1.533, 0.892, -4.723], [-0.003, 3.557, -4.717], [1.529, 6.222, -4.724], [-6.153, 3.553, -2.831], [3.077, 3.553, -2.831], [-3.077, 3.553, -2.831], [-1.538, 6.217, -2.831], [-1.538, 0.888, -2.831], [0.0, 3.553, -2.831], [1.538, 6.217, -2.831], [0.0, 1.776, -2.204], [1.538, 4.441, -2.204], [-4.615, 4.441, -2.204], [4.615, 4.441, -2.204], [-3.077, 1.776, -2.204], [-1.538, 4.441, -2.204], [0.0, 7.105, -2.204], [0.0, 1.776, -0.317], [1.538, 4.441, -0.317], [-4.615, 4.441, -0.317], [4.615, 4.441, -0.317], [-3.077, 1.776, -0.317], [-1.538, 4.441, -0.317], [0.0, 7.105, -0.317], [-4.615, 2.664, 0.307], [-3.077, 5.329, 0.307], [-1.538, 2.664, 0.307], [0.0, 5.329, 0.307], [0.0, 0.0, 0.307], [1.538, 2.664, 0.307], [3.077, 5.329, 0.307], [-4.615, 2.664, 2.2], [-3.077, 5.329, 2.2], [-1.538, 2.664, 2.2], [0.0, 5.329, 2.2], [0.0, 0.0, 2.2], [1.538, 2.664, 2.2], [3.077, 5.329, 2.2], [0.0, 1.776, 2.831], [1.538, 4.441, 2.831], [-4.615, 4.441, 2.831], [4.615, 4.441, 2.831], [-3.077, 1.776, 2.831], [-1.538, 4.441, 2.831], [0.0, 7.105, 2.831], [-0.009, 1.771, 4.726], [1.537, 4.434, 4.731], [-4.602, 4.441, 4.718], [4.61, 4.445, 4.726], [-3.064, 1.769, 4.73], [-1.528, 4.432, 4.709], [0.012, 7.099, 4.703], [-6.148, 3.546, 5.306], [3.074, 3.553, 5.367], [-3.059, 3.548, 5.333], [-1.532, 6.218, 5.301], [-1.537, 0.875, 5.402], [0.001, 3.542, 5.361], [1.548, 6.216, 5.357], [-6.134, 3.539, 7.161], [-1.524, 6.21, 7.157], [-3.008, 3.536, 7.22], [3.075, 3.543, 7.27], [1.547, 6.218, 7.254], [-0.029, 3.516, 7.273], [-1.531, 0.9, 7.348], [-0.003, 5.326, 7.803], [-3.051, 5.332, 7.797], [-4.585, 2.702, 7.804], [1.53, 2.612, 7.838], [-7.631, 2.633, 7.85], [-1.535, 2.656, 7.965], [3.047, 5.311, 7.961], [-0.345, 5.357, 9.642], [-2.748, 5.231, 9.639], [-4.498, 3.023, 9.65], [1.578, 2.318, 9.684], [-7.276, 2.445, 9.696], [2.849, 5.391, 9.875], [-1.664, 2.678, 10.368], [1.079, 4.146, 11.034], [4.733, 4.547, 11.003], [0.794, 6.904, 11.752], [0.478, 1.265, 11.652], [-4.38, 4.867, 11.772], [-1.294, 4.702, 12.584], [2.962, 5.528, 12.676], [-3.168, 2.792, 13.282], [-1.778, 7.209, 13.278], [1.168, 3.599, 13.492], [-0.902, 1.827, 14.021], [0.776, 6.107, 14.402], [-3.619, 5.492, 14.291], [-1.234, 4.384, 15.22], [-5.782, 3.564, 14.608], [3.424, 5.343, 15.186], [-1.563, 7.236, 15.746], [1.524, 3.403, 15.982], [-3.468, 2.578, 15.854], [-0.49, 1.671, 16.588], [1.02, 5.91, 17.005], [-3.863, 4.965, 16.861], [-1.569, 3.677, 17.785], [-5.836, 3.298, 17.474], [3.369, 4.714, 17.757], [-1.626, 6.512, 18.251], [1.201, 3.195, 18.772], [-3.426, 2.173, 18.795], [-0.766, 1.112, 19.108], [0.905, 5.772, 19.994], [-3.809, 4.914, 19.495]]}}], "notes_on_the_results": {"notes": ["the search could add or remove atoms at the chemical potentials given, as if from a reservoir, and the interface energy includes what that gained; had the two crystals been their only source, with pure elements left over, the same cells would give 2.43 J/m², or less if those elements reacted in turn"]}, "run_times": ["structure search with the learned potential PET-MAD, 2 runs (163 to 213 atoms): 720 to 908 s each on 16 vCPUs (AMD EPYC).", "r²SCAN relaxation in our DFT code, 2 runs (163 to 213 atoms): 184 to 212 s each on 16 vCPUs (AMD EPYC, Intel Xeon).", "r²SCAN single point in our DFT code (213 atoms): 2,350 s on 16 vCPUs (Intel Xeon).", "r²SCAN single point in our DFT code (163 atoms): 177 s on 16 vCPUs (AMD EPYC)."]}